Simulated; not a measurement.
{"formula": "Hf9InAl2", "space_group": "P4/mmm", "property": "orbital make-up of the electronic states", "method": {"name": "r²SCAN, with Löwdin's projections of the states", "program": "our DFT code", "known_error": "In our tests on 61 crystals, our DFT code and VASP agreed within 0.05 eV on a centre and 1 point on a share nine times in ten, but another choice of orbitals often changes a share by 10 to 60% of itself, and typically moves a centre by 0.1 eV, or by 0.3 for an early metal's d and 0.7 for a metal's p."}, "notes": ["Our DFT code projects the states on free atoms' orbitals, made orthogonal by Löwdin's method, and our own script averages over energy, so counts and shares are approximate.", "A shell's centre is the mean energy of the middle 80% of its filled states, over all its element's atoms, and its marks are the means around their 10% and 90% points. Its count includes its share of the bonds, so a formally empty shell has one too.", "Energies are from the Fermi level, and states are counted down to −17 eV. A shell may have gaps between its marks, so its centre is a mean and needn't be a level. Weight in a distant band can pull a mark far out, and the centre too.", "Densities of states are of both spins, and are converged to about 5%, except beside narrow peaks and in dips. Those at the Fermi level are averaged over about 0.1 eV, so beside a steep edge they take in its tail.", "The rest of the states lies in shells that aren't named, such as most elements' outer s, or in no orbital, as between the atoms. Most metals' empty p shells aren't projected on, so their neighbours' counts and shares take in part of that weight.", "These states are calculated without spin–orbit coupling, which would split Hf 5d and In 5p."], "values": {"filled_shells": {"Hf 5d": {"electrons_per_atom": 3.1, "centre_eV": -1.7, "lower_mark_eV": -4.2, "upper_mark_eV": -0.3}, "In 5s": {"electrons_per_atom": 1.0, "centre_eV": -6.63, "lower_mark_eV": -8.0, "upper_mark_eV": -4.1}, "In 5p": {"electrons_per_atom": 2.4, "centre_eV": -2.78, "lower_mark_eV": -5.2, "upper_mark_eV": -1.2}, "Al 3p": {"electrons_per_atom": 2.4, "centre_eV": -2.65, "lower_mark_eV": -5.0, "upper_mark_eV": -1.1}}, "states_at_the_fermi_level_per_eV_per_atom": 0.78, "mean_states_per_eV_per_atom_in_ranges_from_the_fermi_level": {"−1.5 to 0 eV": 0.83, "−0.3 to 0 eV": 0.83, "0 to 0.3 eV": 0.61, "0 to 1.5 eV": 0.83}, "shares_at_the_fermi_level_percent": {"Hf 5d": 82, "Al 3p": 5, "In 5p": 3, "the rest": 11}, "states_at_the_fermi_level_per_eV_per_atom_of_its_element": {"Hf 5d": 0.85, "In 5s": 0.02, "In 5p": 0.26, "Al 3p": 0.23}}, "structure": {"cell": {"a": 4.352, "c": 13.059}, "sites": [["Hf", "1a", 0, 0, 0], ["Hf", "2e", 0, 0.5, 0.5], ["Hf", "2g", 0, 0, 0.3357], ["Hf", "4i", 0, 0.5, 0.1723], ["In", "1c", 0.5, 0.5, 0], ["Al", "2h", 0.5, 0.5, 0.3352]], "relaxed_in": "r²SCAN", "starting_structure": "a calculated one from the Alexandria database"}, "ground_state": {"method": "r²SCAN", "program": "our DFT code", "energy_above_hull_meV_per_atom": 11, "magnetic_order": "none"}, "notes_on_the_results": {"notes": ["Within 1.5 eV of the Fermi level the density of states, per eV and atom and averaged over about 0.1 eV, is highest (1.31) at +0.60 eV. It stays above half of that from +0.33 to +1.18 eV. Within 1.5 eV of the Fermi level it is lowest (0.13) at the upper end of that range."]}, "run_times": {"this_property": ["Our DFT code, r²SCAN single point with density of states (12 atoms, 192 k-points, 1,125-point k-mesh for the density of states): 26 s on 16 vCPUs (AMD EPYC)."]}}